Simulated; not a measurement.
{"formula": "NaHf2(AsO4)3", "space_group": "R-3c", "property": "point defect", "of": {"defect": "Na vacancy"}, "method": {"name": "HSE06 supercell at one k-point, with the atoms held where r²SCAN left them after a search in PBEsol, and corrected for its size", "program": "VASP 6.6.1, with our DFT code for the band gap and the permittivities, and pydefect 0.10.1 for the correction", "known_error": "This sort of defect wasn't checked systematically, but donors' levels deeper than 0.1 eV were 0.3 eV from measured ones on average, and anion vacancies' 0.5 eV; it binds localised holes less deeply than our study in r²SCAN, by up to 2 eV in the widest gaps."}, "notes": ["Charges from +1 to −1 were calculated, in a supercell of 108 atoms whose images lie 9.3 Å apart. There, at one mean-value k-point, away from Γ, VASP relaxed six defect structures with PBEsol, and then, with r²SCAN, the best at each charge that the defect held. A relaxation stops, often at its first step in the second functional, once it is predicted to gain under 4 meV more in the first or 8 meV in the second, and that gain is counted. One that runs out of steps may have up to 50 meV left. The size correction (after Kumagai and Oba) uses a static permittivity of 8.4 to 9.5 by axis.", "The remaining notes are on the crystal's structure and ground state.", "The gap in r²SCAN is typically 20 to 30% too narrow, by our tests."], "caution": "Some of these results are doubtful; see the notes after them.", "structure": {"cell": {"a": 9.168, "c": 22.932}, "sites": [["Na", "6b", 0, 0, 0], ["Hf", "12c", 0, 0, 0.1426], ["As", "18e", 0.2909, 0, 0.25], ["O", "36f", 0.0111, 0.1923, 0.1902], ["O", "36f", 0.0227, 0.1838, 0.9166]], "relaxed_in": "r²SCAN", "starting_structure": "a calculated one from the Materials Cloud three-dimensional crystals database, as copied in the data set Massive Atomic Diversity"}, "values": {"host_band_gap_eV": 6.2, "stable_charges": [0, -1], "further_charges_may_be_stable": true, "transition_levels": [{"charges": "0/-1", "above_valence_band_eV": null, "below_conduction_band_eV": null}]}, "ground_state": {"method": "r²SCAN", "program": "our DFT code", "energy_above_hull_meV_per_atom": 0, "magnetic_order": "none"}, "notes_on_the_results": {"notes": ["VASP then ran HSE06 on two of the defect's structures and on the perfect cell, with the atoms held. Those are the states that were stable in r²SCAN or might become so, and the hybrid hasn't tested any other charge. The valence-band top is the perfect cell's highest level, moved by r²SCAN's step from its k-point to the true top, and the gap of 6.2 eV is HSE06's by our DFT code. These values leave out spin–orbit coupling, which hardly changes the ground state's gap.", "As the Fermi level rises through the gap, the defect's charge goes from 0 to −1. (0/−1) isn't settled: at a charge of 0, the study in r²SCAN, with self-interaction taken out, traps its hole, and the hybrid binds it less than that study does, and by under 0.6 eV if at all, on a structure from that study. It isn't known whether the defect can turn positive.", "Counting from the valence-band top, the study from r²SCAN's energies, in the same gap, has (0/−1) at 1.23 eV. That study's energy at a charge of 0 isn't plain r²SCAN's, whose self-interaction tends to spread a carrier. The trapped hole's energy is taken from its orbital, as calculated in the same structure without that carrier.", "At a charge of −1, its 6 nearest O (at first 2.49 Å away) move about 0.1 Å outwards.", "With self-interaction taken out, the study in r²SCAN traps a hole 1.23 eV from the valence-band top, at a charge of 0. Methods can differ by half an eV or more on such a carrier, even on one structure.", "These further numbers aren't settled. A state at a charge of 0 isn't counted, since a carrier is bound less than in r²SCAN with its self-interaction taken out. If it is counted, then by HSE06's own states, at 0 and −1, (0/−1) lies 0.45 eV above the valence-band top.", "No starting structure put a second hole into the first one's distortion, so a state with two may lie lower than any here, which would deepen its level or add one.", "HSE06 often makes so wide a gap too narrow, by a few tenths of an eV or, in the widest, by over 2 eV, so levels may lie further from one edge or both than is given, and one just inside the true gap may be missed."]}, "run_times": {"this_property": ["Our DFT code, HSE06 single point (36 atoms, 2×2×2 k-mesh): 71 s on 16 vCPUs (AMD EPYC).", "Our DFT code, r²SCAN single point with band energies (36 atoms, 50 k-points, bands at 4 k-points): 10 s on 16 vCPUs (AMD EPYC).", "Our DFT code, r²SCAN DFPT Γ-point phonons, permittivity and Born charges with their ground state (36 atoms, 16 k-points, further k-points of its own for the field's response): 96 s on 16 vCPUs (AMD EPYC).", "pydefect, finite-size charge corrections, 11 runs: 2 to 6 s each on 4 vCPUs, summing to 34 s.", "Its runs, timed or not, include those on the perfect crystal, and the semilocal search for the defect's structures."]}}